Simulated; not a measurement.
{"what": "The passage of one Pb atom through monolayer 1H-WS₂ with one W vacancy.", "series": ["Metals through monolayer 1H-WS₂ with one W vacancy (the metal changes)", "Pb through openings in monolayer 1H-WS₂ (the opening changes)", "Pb through sheets with one metal vacancy (the sheet changes)"], "method": "Plane-wave PAW DFT in our DFT code, with a smooth cutoff about 330 eV, Gaussian smearing of 0.01 eV, a dipole correction and a search for lower electronic states at each minimum and top. Structures, and every value that names no other method, are from r²SCAN+rVV10 on Γ alone, at its own lattice constant. The values of HSE06+rVV10, rev-vdW-DF2, RPBE are single points at those structures, and not their own minima or saddles. HSE06's rVV10 has our DFT code's own fitted damping. RPBE has no dispersion. Each value under energies includes the change that r²SCAN+rVV10 gave on a Γ-centred 3×3 k-mesh. The periodic cell is neutral, with one guest, and the sheet free-standing, with no substrate, metal film or field. Energies are static, with no zero-point or thermal terms, and with collinear spin and no spin–orbit coupling.", "search": "The learned potential PET-MAD-S 1.6 proposed the structures: it dropped the atom on up to ten spots of each face (or of one, where they're alike) and put it at 16 random places in the sheet, all within 2.4 Å of the defect's middle, and relaxed 3 ways through, of which 1 had its minima relaxed in DFT. The minima and tops given here were then relaxed in r²SCAN+rVV10, with every atom free and the cell fixed, the tops by a climbing elastic band. The atom was also dropped into the widest channel in r²SCAN+rVV10 itself. The path is the lowest over all those hops, which may be joined through copies by symmetry. Hops that looked far lower than the highest weren't climbed. No path was tried on which the atom stays behind in place of one of the sheet's, so a lower route may exist.", "lab_check": "The barriers are unchecked, as we found no measured one for a metal's passage through a known opening. Against related measurements, mostly on supported sheets or bulk crystals, r²SCAN+rVV10 missed two of our marks. Taking a top under the free atom's energy plus 0.3 eV as passable, it gave 4 of 5 reported outcomes (3 of them inferred with DFT's help), but not the only one that was blocked, Au at bilayer silica. For K on graphene it gave a binding 46% (0.46 eV) stronger, and a height just over 7% lower, than those on graphite, against marks of 25% and 7%. It met our marks on 6 bond lengths in graphene's holes (1.2% off on average; 4 are EXAFS fits of N-doped carbon powders) and on adatoms' sites and magnetism (5 of 6 right, but not Co's site).", "known_errors": "The search can miss a lower path or minimum. A second one, with other random starts and twice the effort, moved 5 of 58 random cases' barriers by over 0.1 eV: one down by 0.4 eV (53%), and four up by 8 to 14%. Another learned potential led DFT to a barrier over 0.1 eV lower in 2 of 27 (by 4 to 5%), and to such a deeper minimum in 1 of 28 (by 7% of its binding). Cells about twice as large moved 10 barriers by 0.05 eV on average (1.5% of their mean, but 45% of the smallest), and their binding energies by up to 7%, though the cases that depend most on the k-mesh weren't among them. In 4 cases VASP, on the same structures, differed by up to 0.02 eV in the barrier (at most 8%) and up to 0.13 eV in the binding energy (29% of that one).", "definitions": "A minimum counts if the guest has pulled none of the sheet's atoms from its place and lies within 3.2 Å of the defect's axis, or else only where no other was found. A landing is the lowest such one that an atom dropped from that side relaxed into, which can lie within the sheet, or at which the proposed paths stopped at over 2.1 Å from the middle on that side, if the way from there has the same top. A barrier is the path's top over that landing, so it leaves out the energy to get away again afterwards. The binding energy is the free atom's and the empty sheet's, less that of the deepest minimum that counts, which needn't lie on the path. A height is over the sheet's middle plane, as that lies about the atom. The solid metal is fcc Pb.", "empty_sheet": {"cell": "W26S54", "unstrained_lattice_constant_A": 3.17, "faces_are_alike": true, "widest_straight_channel_radius_to_the_nuclei_A": 1.91, "cell_moment_muB": {"r²SCAN+rVV10": 0.0, "HSE06+rVV10": 0.0, "rev-vdW-DF2": 0.0, "RPBE": 0.0}, "highest_filled_and_lowest_empty_level_from_the_upper_vacuum_eV": {"r²SCAN+rVV10": [-5.85, -5.22], "HSE06+rVV10": [-6.18, -5.13]}, "about": "This is the lowest form that was found from starts near the plain cut. One whose atoms have hopped to other sites could be lower.", "largest_move_as_the_opening_relaxed_A": 0.09}, "free_atom_moment_muB": {"r²SCAN+rVV10": 2.0, "HSE06+rVV10": 2.0, "rev-vdW-DF2": 2.0, "RPBE": 2.0}, "outcome": "In r²SCAN+rVV10 the opening holds the atom 2.7 eV more tightly than the perfect sheet does, so getting away costs more than passing.", "energies": {"barrier_from_above_eV": {"r²SCAN+rVV10": 1.69, "HSE06+rVV10": 1.43, "rev-vdW-DF2": 1.57, "RPBE": 1.83}, "binding_energy_eV": {"r²SCAN+rVV10": 3.63, "HSE06+rVV10": 4.02, "rev-vdW-DF2": 3.43, "RPBE": 2.67}, "top_over_the_free_atom_eV": {"r²SCAN+rVV10": -1.94, "HSE06+rVV10": -2.59, "rev-vdW-DF2": -1.86, "RPBE": -0.84}, "deepest_minimum_over_the_solid_metal_eV": {"r²SCAN+rVV10": -0.53}, "top_over_the_solid_metal_eV": {"r²SCAN+rVV10": 1.16}, "deepest_minimum_over_an_adatom_on_the_perfect_sheet_eV": {"r²SCAN+rVV10": -2.68, "HSE06+rVV10": -3.08, "rev-vdW-DF2": -2.44, "RPBE": -2.23}, "top_over_an_adatom_on_the_perfect_sheet_eV": {"r²SCAN+rVV10": -0.99, "HSE06+rVV10": -1.64, "rev-vdW-DF2": -0.87, "RPBE": -0.41}}, "agreement": {"barrier_from_above": "The 4 functionals span 0.40 eV (24% of r²SCAN+rVV10's value), and agree on the sign.", "binding_energy": "The 4 functionals span 1.35 eV (37% of r²SCAN+rVV10's value), and agree on the sign.", "top_over_the_free_atom": "The 4 functionals span 1.75 eV (90% of r²SCAN+rVV10's value), and agree on the sign."}, "rates": {"about": "log₁₀ of the passages a second of an atom at the upper landing, by Arrhenius's law with an assumed, and not calculated, attempt frequency of 10¹³ per second. It leaves out getting away on the far side, and the atom's leaving by easier ways.", "at_100_C": {"r²SCAN+rVV10": -9.8, "HSE06+rVV10": -6.3, "rev-vdW-DF2": -8.2, "RPBE": -11.7, "spread_in_decades": 5.4}, "at_400_C": {"r²SCAN+rVV10": 0.3, "HSE06+rVV10": 2.3, "rev-vdW-DF2": 1.2, "RPBE": -0.7, "spread_in_decades": 3.0}}, "landing_from_above": {"height_A": 3.04, "nearest_neighbours_A": {"S": [2.59, 2.6, 2.6]}, "guest_hirshfeld_moment_muB": 0.02, "guest_bader_charge_e": 1.03, "largest_move_of_a_sheet_atom_A": 0.35, "cell_moment_muB": {"r²SCAN+rVV10": 2.0, "HSE06+rVV10": 2.0, "rev-vdW-DF2": 2.0, "RPBE": 2.0}, "highest_filled_and_lowest_empty_level_from_the_upper_vacuum_eV": {"r²SCAN+rVV10": [-5.0, -4.7], "HSE06+rVV10": [-5.26, -4.57]}}, "top_of_the_path": {"height_A": 1.58, "nearest_neighbours_A": {"S": [2.5, 2.5, 2.5]}, "guest_hirshfeld_moment_muB": 0.02, "guest_bader_charge_e": 1.09, "largest_move_of_a_sheet_atom_A": 0.68, "cell_moment_muB": {"r²SCAN+rVV10": 2.0, "HSE06+rVV10": 2.0, "rev-vdW-DF2": 2.0, "RPBE": 2.0}, "highest_filled_and_lowest_empty_level_from_the_upper_vacuum_eV": {"r²SCAN+rVV10": [-5.17, -4.75], "HSE06+rVV10": [-5.42, -4.61]}, "energy_of_bending_the_sheet_alone_eV": 2.03}, "path": {"about": "From above to below, in r²SCAN+rVV10, without the finer mesh. Energies count from the landing from above, and the images' include the smearing's entropy.", "steps": [{"minimum_eV": 0.0, "height_A": 3.04, "nearest_neighbours_A": {"S": [2.59, 2.6, 2.6]}}, {"hop": "climbed", "top_eV": 1.69, "images_height_A": [3.04, 2.47, 1.58, 0.73, 0.31, 0.0], "images_eV": [0.0, 0.5, 1.69, 0.95, 0.63, 0.53], "images_cell_moment_muB": [2.0, 2.0, 2.0, 2.0, 2.0, 2.0]}, {"minimum_eV": 0.53, "height_A": 0.0, "nearest_neighbours_A": {"S": [2.63, 2.63, 2.63, 2.63, 2.65, 2.65], "W": [3.3, 3.3, 3.3, 3.31, 3.38, 3.38]}}, {"hop": "a copy of another by symmetry", "top_eV": 1.69, "images_height_A": [-0.0, -0.31, -0.73, -1.58, -2.47, -3.04], "images_eV": [0.53, 0.63, 0.95, 1.69, 0.5, 0.0], "images_cell_moment_muB": [2.0, 2.0, 2.0, 2.0, 2.0, 2.0]}, {"minimum_eV": 0.0, "height_A": -3.04, "nearest_neighbours_A": {"S": [2.59, 2.6, 2.6]}}], "crosses_this_far_from_the_axis_A": 0.1}, "structures": {"about": "Cartesian positions in Å, from r²SCAN+rVV10, of the guest and of 24 of the sheet's atoms about its way.", "cell": [[14.265, 8.236, 0.0], [-14.265, 8.236, 0.0], [0.0, 0.0, 17.0]], "empty": ["W 3.18 -0.07 0.00", "S -3.12 1.80 1.54", "S -3.12 1.80 -1.54", "S 1.66 -0.96 1.56", "S 1.66 -0.96 -1.56", "W -1.53 2.79 0.00", "S 0.00 1.92 1.56", "S 0.00 1.91 -1.56", "W 1.53 2.79 0.00", "S 3.12 1.80 1.54", "S 3.12 1.80 -1.54", "W -1.65 -2.72 0.00", "S 0.00 -3.61 1.54", "S 0.00 -3.61 -1.54", "W 1.65 -2.72 0.00", "S 3.21 -3.69 1.56", "S 3.21 -3.69 -1.56", "S -3.21 -3.69 1.56", "S -3.21 -3.69 -1.56", "S -4.80 -0.94 1.56", "S -4.80 -0.94 -1.56", "W -3.18 -0.07 0.00", "S -1.66 -0.96 1.56", "S -1.66 -0.96 -1.56"], "landing_from_above": ["Pb 0.00 -0.03 3.17", "W 3.25 -0.02 0.06", "S -3.19 1.84 1.59", "S -3.13 1.80 -1.51", "S 1.90 -1.08 1.74", "S 1.60 -0.90 -1.36", "W -1.59 2.79 0.06", "S 0.00 2.15 1.77", "S 0.00 1.78 -1.36", "W 1.59 2.79 0.06", "S 3.19 1.84 1.59", "S 3.13 1.81 -1.52", "W -1.68 -2.75 0.03", "S 0.00 -3.62 1.55", "S 0.00 -3.57 -1.53", "W 1.68 -2.75 0.02", "S 3.25 -3.73 1.55", "S 3.20 -3.67 -1.57", "S -3.25 -3.74 1.56", "S -3.20 -3.67 -1.57", "S -4.88 -0.94 1.57", "S -4.78 -0.92 -1.56", "W -3.26 -0.02 0.07", "S -1.91 -1.09 1.76", "S -1.59 -0.90 -1.34"], "top_of_the_path": ["Pb 0.00 0.00 1.83", "W 3.30 -0.06 0.12", "S -3.20 1.85 1.63", "S -3.09 1.78 -1.45", "S 2.16 -1.25 1.90", "S 1.54 -0.89 -1.17", "W -1.60 2.89 0.12", "S 0.00 2.49 1.89", "S 0.00 1.78 -1.17", "W 1.60 2.89 0.12", "S 3.20 1.85 1.63", "S 3.09 1.78 -1.45", "W -1.71 -2.83 0.13", "S 0.00 -3.70 1.63", "S 0.00 -3.56 -1.45", "W 1.70 -2.83 0.12", "S 3.33 -3.81 1.58", "S 3.18 -3.65 -1.57", "S -3.33 -3.82 1.58", "S -3.18 -3.65 -1.57", "S -4.97 -0.97 1.58", "S -4.75 -0.93 -1.57", "W -3.31 -0.06 0.13", "S -2.17 -1.25 1.91", "S -1.53 -0.89 -1.16"]}, "run_times": ["relaxation with r²SCAN+rVV10 in our DFT code (3 atoms): 5 s on 8 vCPUs (AMD EPYC).", "starting structures, relaxed by the learned potential PET-MAD-S 1.6 (80 atoms): 46 s on 4 vCPUs (AMD EPYC).", "r²SCAN+rVV10 relaxations in our DFT code, with searches for lower electronic states, 25 runs (80 to 81 atoms): 65 to 608 s each on 16 vCPUs (AMD EPYC, Intel Xeon).", "a search for resting places and paths, by the learned potential PET-MAD-S 1.6 (81 atoms): 549 s on 8 vCPUs (AMD EPYC).", "r²SCAN+rVV10 climbing elastic band in our DFT code, with a search for lower electronic states at its top (81 atoms): 1,079 s on 16 vCPUs (Intel Xeon).", "single points in our DFT code, with searches for lower electronic states, by r²SCAN+rVV10, rev-vdW-DF2, RPBE, 4 runs (1 to 81 atoms): 110 to 1,624 s each on 16 vCPUs (AMD EPYC, Intel Xeon).", "HSE06+rVV10 single point in our DFT code, started from r²SCAN+rVV10's, with searches for lower electronic states, 2 runs (81 atoms): 41 to 66 s each on one H100.", "single points in our DFT code, with searches for lower electronic states, by r²SCAN+rVV10 (80 atoms): 133 s on 16 vCPUs (Intel Xeon).", "HSE06+rVV10 single point in our DFT code, started from r²SCAN+rVV10's, with searches for lower electronic states, 2 runs (1 to 80 atoms): 18 to 31 s each on one H200.", "r²SCAN+rVV10 relaxation of the solid metal in our DFT code (1 atoms): 10 s on 8 vCPUs (AMD EPYC)."]}